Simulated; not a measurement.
{"formula": "Y8Bi3SbTe4", "space_group": "R-3m", "property": "Bader charges", "method": {"name": "r²SCAN+rVV10, with Bader's analysis of the density", "program": "our DFT code", "known_error": "In our tests on over 100 crystals, our DFT code's and VASP's mean charges of an element differed by 0.01 e in the median, and by about 0.3 e at most, in perchlorates, where our DFT code's match a calculation with all the electrons."}, "notes": ["A Bader charge is not an oxidation state: in a salt it's usually smaller, and in an alloy it also counts how the atoms share the space.", "Our own script averages the atoms' charges, and gives any maximum of the density on a bond between two like atoms of a non-metal or metalloid to those atoms.", "Electrons between the atoms, as in an electride, count as an atom's unless the density has a maximum there.", "The values leave out spin–orbit coupling."], "structure": {"cell": {"a": 8.786, "c": 21.431}, "sites": [["Y", "6c", 0, 0, 0.249], ["Y", "18h", 0.1647, 0.8353, 0.5813], ["Bi", "9d", 0.5, 0, 0.5], ["Sb", "3b", 0, 0, 0.5], ["Te", "3a", 0, 0, 0], ["Te", "9e", 0.5, 0, 0]], "relaxed_in": "r²SCAN+rVV10", "starting_structure": "a calculated one from the Alexandria database"}, "values": {"mean_charges_e": {"Y": 1.68, "Bi": -1.79, "Sb": -1.91, "Te": -1.54}, "mean_basin_volumes_Å3": {"Y": 17.3, "Bi": 43.3, "Sb": 42.3, "Te": 41.8}}, "ground_state": {"method": "r²SCAN+rVV10", "program": "our DFT code", "energy_above_hull_meV_per_atom": 6, "magnetic_order": "none"}, "run_times": {"this_property": ["Our DFT code, r²SCAN+rVV10 single point with Bader charges (16 atoms, 8×8×8 k-mesh): 39 s on 16 vCPUs (AMD EPYC)."]}}